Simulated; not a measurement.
{"material": "amorphous Si₇₄Y₁₈Al₈ oxynitride with 8% N", "family": "silicate, aluminate and oxynitride glasses", "design": {"Al": 8, "Mg": 0, "Sr": 0, "La": 0, "Y": 18, "Sc": 0, "Ta": 0, "Ti": 0, "nitrogen": 8}, "nominal_atomic_percent": {"Si": 26.45, "Y": 6.43, "Al": 2.86, "O": 59.12, "N": 5.14}, "method": "A learned potential (a NEP fitted to r²SCAN) cooled 16 melts of about 400 atoms from 4000 K at 7 K/ps in LAMMPS. Anions were kept from pairing in the melts, and any percentage of N in the name is of the anions. The densities and neighbours are the potential's, at 300 K, over the 16 that stayed amorphous. The mean coordination counts the anions around a cation, which lie within 2.4 Å of Al, 2.1 Å of Si and 3 Å of Y, or 0.1 Å more for nitrogen. The neighbours are counted in the same way. The rest are means over small cells, which the potential quenched faster. r²SCAN in the DFT code relaxed the atoms without spin, in a cell whose volume the potential had set, and HSE06 was run on the result. A gap lies between a cell's highest filled and lowest empty levels at Γ, so tail and defect states count. The formation energy is from the elements' crystals and O₂ and N₂ molecules, with no correction. The quench is many orders of magnitude faster than any real melt's, and the glass has no hydrogen or pores, so a deposited film may be denser or lighter. This composition may crystallise, unmix or lose nitrogen when it is really melted.", "check_against_measurements": {"summary": "This method's density was compared with 56 measurements on bulk silicate, aluminate and oxynitride glasses, of which 23 were new after the potential's last refit. It was 4% low on average and 11% low at worst, in the only glass with Ta, and a change between two glasses was off by 3.7% (root mean square). Only one glass had Ti, and every one with nitrogen also had Mg, Sr, Sc, Y or La. The number density is the same quantity over the known mean mass, so it has the same errors. No deposited film was compared, and nor was any gap, formation energy or coordination number.", "properties": {"density": {"bar": "met", "least_change_taken_as_resolved": "8%"}, "number density": {"bar": "met", "least_change_taken_as_resolved": "8%"}}}, "density_g_per_cm3": {"mean": 2.848, "standard_error": 0.011}, "atoms_per_nm3": {"mean": 71.171, "standard_error": 0.296}, "mean_coordination": {"mean": 4.417, "standard_error": 0.007}, "formation_energy_ev_per_atom": {"mean": -2.894, "standard_error": 0.018}, "r2scan_gap_ev": {"mean": 4.176, "standard_error": 0.114}, "hse06_gap_ev": {"mean": 5.157, "standard_error": 0.128}, "each_glass_density_g_per_cm3": [2.909, 2.871, 2.836, 2.736, 2.883, 2.826, 2.873, 2.834, 2.918, 2.785, 2.85, 2.84, 2.878, 2.85, 2.866, 2.819], "neighbours": {"Al": {"O": {"number": 3.885, "distance_angstrom": 1.787}, "N": {"number": 0.251, "distance_angstrom": 1.902}}, "Si": {"O": {"number": 3.523, "distance_angstrom": 1.633}, "N": {"number": 0.478, "distance_angstrom": 1.722}}, "Y": {"O": {"number": 5.85, "distance_angstrom": 2.376}, "N": {"number": 0.398, "distance_angstrom": 2.413}}}, "small_cells": {"asked": 6, "relaxed": 6, "with_hse06": 6, "whose_relaxation_ended_early": 0, "with_crystalline_order": 0}, "run_times": ["a learned potential's quench at 7 K/ps in LAMMPS, 4 melts to a run, 4 runs (400 atoms): 3,983 to 4,786 s each on 4 vCPUs (AMD EPYC).", "a learned potential's quench of 6 small cells in LAMMPS (81 atoms): 250 s on 4 vCPUs (AMD EPYC).", "r²SCAN relaxation, 6 runs (79 to 81 atoms): 16 to 44 s each on 16 vCPUs (AMD EPYC, Intel Xeon).", "r²SCAN single point, 6 runs (79 to 81 atoms): 6 to 14 s each on 16 vCPUs (AMD EPYC, Intel Xeon).", "HSE06 single point, 6 runs (79 to 81 atoms): 11 to 24 s each on 16 vCPUs (AMD EPYC, Intel Xeon)."]}